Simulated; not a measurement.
{"title": "The residual resistivity of W (bcc) with Ru on sites of W, 6.0 for each 100 of all its sites", "composition, at.%": {"W": 94.0, "Ru": 6.0}, "the perfect crystal": "W (bcc), Im-3m (229)", "series": ["The residual resistivity of W (bcc) with Ru on sites of W", "The residual resistivity of W (bcc) with defects, about 6 for each 100 of all the crystal's sites", "The residual resistivity of metals with Ru on sites of the host, about 6 for each 100 of all the crystal's sites"], "method": "The Kubo–Greenwood formula, summed by our own script on the levels and velocities of plane-wave PAW DFT in VASP 6.6.1, in r²SCAN, PBEsol and LDA, all on structures that PBEsol relaxed at 400 eV on 2×2×2 k-points. Each method has one self-consistent run on each cell, on 8 other inequivalent k-points, at 400 eV, with a Gaussian smearing of 0.1 eV and the PBE PAW datasets Ru and W. The runs have no spin, and no moments were tried. A periodic cell conducts perfectly by itself, so each one's conductivity, as a mean over directions, was summed with an added scattering rate η of 0.1 to 0.5 eV (a Lorentzian's half width), and fitted to 1/(ρ + aη) + cη. The result is the cells' mean ρ, and the extrapolation is our own. The atoms are at rest, so it leaves out phonons, as well as grain boundaries, surfaces, spin–orbit coupling and localisation beyond the cell.", "structures found by": "Three supercells of different shapes each had 200 W sites. In each, 12 random W atoms were replaced by Ru. Each cell was shaken and relaxed on the learned potential PET-MAD, and PBEsol then relaxed its atoms and its cell. The disorder is frozen in, and wasn't annealed. We didn't calculate whether the crystal would hold so much, or would hold it in this form, so a real film may instead have other defects, clusters or a second phase.", "our tests": "We compared about 680 of our results with about 3 defects for each 100 sites, in PBEsol, with the dilute limit by another method and program, which they needn't match exactly. In hosts with ample carriers, about 530 defects with no spin gave a median of 0.99 times that limit, with four fifths between 0.78 and 1.22 times, and all between 0.3 and 2.5. Another 70 weak scatterers, whose limit is under 5 µΩ·cm, gave 0.8 to 2.3 times, and 34 that were run with spin 0.2 to 1.9. In semimetals and other hosts with few carriers, 46 gave 0.1 to 3.3 times. That leaves out the cases that we call unresolved and ten whose guests lay in another place, and no larger amount was compared. The functionals share these errors, so their spread is no bound on them.", "lab check": "This method narrowly passed its lab check on crystals. r²SCAN (or PBEsol, for three with moments) was off by a factor of 1.32 on average, where our limit for passing is 1.35, against the measured residual resistivities of 21 crystals with 2 to 26% of vacancies or solutes. It gave 0.6 to 1.3 times the measured value, but 3.5 times for one nitride whose perfect crystal is unstable. It put in the right order all ten pairs that differ only in amount, and whose measured values differ by over 20%. None had interstitials or exchanged atoms, and none was of NiAl, TiN, Ru, Mo, Rh or Ir.", "results": {"r²SCAN": {"the residual resistivity, in µΩ·cm": 22.0, "the same from each cell alone, µΩ·cm": [24.8, 20.4, 20.8], "the same from η of 0.2 to 0.6 eV, µΩ·cm": 23.8, "the same for the perfect crystal, which should give zero, µΩ·cm": 0.1, "states at the Fermi level, per eV and atom": 0.58, "the perfect crystal's states there": 0.4}, "PBEsol": {"the residual resistivity, in µΩ·cm": 20.0, "the same from each cell alone, µΩ·cm": [21.2, 19.9, 19.0], "the same from η of 0.2 to 0.6 eV, µΩ·cm": 21.5, "the same for the perfect crystal, which should give zero, µΩ·cm": 0.1, "states at the Fermi level, per eV and atom": 0.64, "the perfect crystal's states there": 0.44}, "LDA": {"the residual resistivity, in µΩ·cm": 18.6, "the same from each cell alone, µΩ·cm": [19.6, 17.9, 18.2], "the same from η of 0.2 to 0.6 eV, µΩ·cm": 20.0, "the same for the perfect crystal, which should give zero, µΩ·cm": 0.1, "states at the Fermi level, per eV and atom": 0.66, "the perfect crystal's states there": 0.45}}, "the methods' range, as % of their mean": 17, "the resistivity over the number of defects for each 100 of all the sites, µΩ·cm": {"r²SCAN": 3.7, "PBEsol": 3.3, "LDA": 3.1}, "each element's rough share of the states at the Fermi level within the atoms' spheres, in r²SCAN, %": {"W": 85, "Ru": 15}, "the relaxed cells, in PBEsol": {"density, g/cm³": 19.3, "the perfect crystal's density, g/cm³": 19.7, "swelling over the perfect crystal with as many sites, % by volume (unsure by 0.5 points or more)": -0.7, "the largest principal strain of any cell against the perfect crystal, at equal volumes, % (unsure by up to 2 points)": 0.1, "rms move of the atoms from their sites, Å": 0.03, "shortest and typical distance from an atom of the first element to the nearest of the second, Å": {"Ru–Ru": [2.85, 3.14], "Ru–W": [2.62, 2.68], "W–W": [2.65, 2.7]}}, "the first cell": {"vectors, Å": [[-3.137, -6.271, -12.541], [3.133, -12.54, 6.27], [-14.119, -1.571, 4.705]], "atoms, Å": [["Ru", -4.71, -17.26, -4.71], ["Ru", -7.84, -17.25, 1.58], ["Ru", -1.6, -14.14, -1.6], ["Ru", 0.04, -12.49, 0.07], ["Ru", -9.41, -9.3, 0.0], ["Ru", -9.41, -6.36, 0.01], ["Ru", -9.4, -12.55, 6.27], ["Ru", -1.57, -4.7, -1.46], ["Ru", -0.01, -9.42, 3.11], ["Ru", -4.74, -7.85, 4.69], ["Ru", -1.57, -4.69, 1.46], ["Ru", -10.97, -4.72, 4.7], ["W", -9.42, -18.81, -3.14], ["W", -7.82, -17.24, -4.7], ["W", -6.28, -15.68, -6.28], ["W", -6.28, -18.82, -3.13], ["W", -3.13, -15.67, -6.31], ["W", -1.57, -14.1, -7.82], ["W", -1.6, -17.25, -4.7], ["W", -14.13, -14.11, -4.7], ["W", -12.55, -12.56, -6.27], ["W", -14.13, -17.25, -1.56], ["W", -12.56, -15.68, -3.14], ["W", -10.98, -14.11, -4.7], ["W", -9.42, -12.54, -6.27], ["W", -7.85, -11.01, -7.85], ["W", -6.28, -9.41, -9.4], ["W", -4.71, -7.87, -10.98], ["W", -12.56, -18.81, -0.01], ["W", -10.98, -17.26, -1.56], ["W", -9.41, -15.67, -3.13], ["W", -7.84, -14.12, -4.73], ["W", -6.27, -12.53, -6.26], ["W", -4.71, -10.98, -7.88], ["W", -3.13, -9.41, -9.41], ["W", -7.85, -17.25, -1.54], ["W", -6.29, -15.67, -3.13], ["W", -4.71, -14.14, -4.7], ["W", -3.14, -12.55, -6.27], ["W", -1.58, -10.97, -7.84], ["W", -4.71, -17.24, -1.59], ["W", -3.14, -15.68, -3.15], ["W", -1.58, -14.12, -4.68], ["W", 0.02, -15.68, -3.14], ["W", -15.7, -9.4, -6.26], ["W", -14.12, -7.87, -7.84], ["W", -14.12, -10.98, -4.73], ["W", -12.55, -9.41, -6.26], ["W", -10.99, -7.85, -7.83], ["W", -14.12, -14.11, -1.55], ["W", -12.55, -12.55, -3.14], ["W", -10.99, -10.96, -4.7], ["W", -9.41, -9.41, -6.26], ["W", -7.85, -7.85, -7.84], ["W", -6.27, -6.28, -9.4], ["W", -12.56, -15.68, 0.01], ["W", -10.99, -14.11, -1.56], ["W", -9.42, -12.54, -3.13], ["W", -7.85, -10.98, -4.71], ["W", -6.27, -9.41, -6.27], ["W", -4.7, -7.84, -7.84], ["W", -3.14, -6.27, -9.4], ["W", -10.96, -17.25, 1.57], ["W", -9.42, -15.66, 0.0], ["W", -7.84, -14.11, -1.57], ["W", -6.28, -12.55, -3.14], ["W", -4.71, -10.98, -4.71], ["W", -3.14, -9.41, -6.27], ["W", -15.69, -9.41, -3.13], ["W", -6.27, -15.67, -0.01], ["W", -4.68, -14.11, -1.57], ["W", -3.15, -12.53, -3.15], ["W", -1.57, -10.98, -4.7], ["W", -3.15, -15.69, 0.01], ["W", 0.0, -12.53, -3.1], ["W", 0.0, -15.65, 0.01], ["W", -14.12, -7.84, -4.7], ["W", -12.56, -6.28, -6.28], ["W", -14.12, -10.98, -1.57], ["W", -12.55, -9.41, -3.14], ["W", -10.98, -7.81, -4.7], ["W", -9.4, -6.28, -6.27], ["W", -12.55, -12.54, 0.0], ["W", -10.99, -10.98, -1.56], ["W", -9.41, -9.4, -3.11], ["W", -7.85, -7.84, -4.7], ["W", -6.27, -6.27, -6.27], ["W", -4.71, -4.68, -7.84], ["W", -12.59, -15.68, 3.14], ["W", -10.99, -14.11, 1.58], ["W", -9.41, -12.51, 0.01], ["W", -7.84, -10.98, -1.57], ["W", -6.27, -9.41, -3.14], ["W", -4.71, -7.84, -4.7], ["W", -3.14, -6.26, -6.27], ["W", -9.44, -15.66, 3.15], ["W", -7.85, -14.14, 1.57], ["W", -6.27, -12.54, 0.0], ["W", -4.7, -10.98, -1.57], ["W", -3.14, -9.4, -3.14], ["W", -1.56, -7.84, -4.7], ["W", -6.27, -15.68, 3.14], ["W", -4.71, -14.11, 1.56], ["W", -3.11, -12.54, 0.0], ["W", -1.57, -11.0, -1.56], ["W", 0.0, -9.41, -3.12], ["W", -1.57, -14.1, 1.53], ["W", 1.58, -14.13, 1.58], ["W", -15.69, -6.27, -3.12], ["W", -14.13, -7.84, -1.56], ["W", -12.56, -6.27, -3.13], ["W", -12.52, -9.4, 0.0], ["W", -11.01, -7.83, -1.59], ["W", -9.4, -6.29, -3.09], ["W", -7.88, -4.71, -4.71], ["W", -12.54, -12.54, 3.13], ["W", -10.99, -10.97, 1.58], ["W", -7.82, -7.84, -1.58], ["W", -6.27, -6.27, -3.14], ["W", -4.71, -4.7, -4.7], ["W", -11.02, -14.12, 4.7], ["W", -9.41, -12.54, 3.16], ["W", -7.85, -10.99, 1.57], ["W", -6.3, -9.4, 0.0], ["W", -4.7, -7.84, -1.56], ["W", -3.14, -6.27, -3.14], ["W", -1.56, -4.71, -4.66], ["W", -9.41, -15.66, 6.27], ["W", -7.85, -14.12, 4.69], ["W", -6.28, -12.54, 3.14], ["W", -4.71, -10.97, 1.57], ["W", -3.14, -9.41, 0.0], ["W", -1.57, -7.82, -1.56], ["W", -4.72, -14.1, 4.7], ["W", -3.13, -12.54, 3.13], ["W", -1.6, -10.96, 1.58], ["W", 0.0, -9.43, 0.03], ["W", -1.58, -14.1, 4.69], ["W", 0.0, -12.51, 3.11], ["W", -12.49, -12.55, 6.27], ["W", -14.12, -4.7, -1.57], ["W", -14.12, -7.85, 1.57], ["W", -12.52, -6.27, 0.01], ["W", -10.99, -4.69, -1.59], ["W", -12.56, -9.41, 3.14], ["W", -11.01, -7.83, 1.59], ["W", -7.84, -4.69, -1.58], ["W", -6.27, -3.14, -3.13], ["W", -11.0, -10.96, 4.7], ["W", -9.41, -9.4, 3.11], ["W", -7.82, -7.84, 1.59], ["W", -6.31, -6.28, 0.0], ["W", -4.68, -4.7, -1.56], ["W", -3.14, -3.11, -3.15], ["W", -11.01, -14.11, 7.84], ["W", -7.84, -10.96, 4.69], ["W", -6.27, -9.41, 3.13], ["W", -4.71, -7.84, 1.6], ["W", -3.17, -6.29, 0.0], ["W", -7.84, -14.12, 7.85], ["W", -6.31, -12.56, 6.27], ["W", -4.71, -10.95, 4.71], ["W", -3.1, -9.42, 3.12], ["W", -1.58, -7.79, 1.55], ["W", 0.03, -6.3, 0.01], ["W", -3.17, -12.56, 6.26], ["W", -1.59, -10.98, 4.74], ["W", 0.0, -12.54, 6.25], ["W", 1.57, -10.99, 4.71], ["W", -14.11, -4.71, 1.57], ["W", -12.6, -6.28, 3.14], ["W", -10.99, -4.7, 1.6], ["W", -9.42, -3.18, 0.0], ["W", -12.54, -9.41, 6.27], ["W", -10.97, -7.81, 4.7], ["W", -9.41, -6.29, 3.1], ["W", -7.84, -4.69, 1.57], ["W", -6.28, -3.14, 0.0], ["W", -11.02, -10.96, 7.85], ["W", -9.41, -9.44, 6.27], ["W", -7.82, -7.84, 4.71], ["W", -6.28, -6.26, 3.12], ["W", -4.68, -4.7, 1.56], ["W", -3.15, -3.11, 0.0], ["W", -1.57, -1.6, -1.56], ["W", -9.42, -12.54, 9.38], ["W", -7.84, -10.97, 7.85], ["W", -6.29, -9.43, 6.28], ["W", -3.13, -6.27, 3.14], ["W", 0.06, -3.11, 0.0], ["W", -1.61, -7.83, 4.71], ["W", 0.0, -6.31, 3.15], ["W", -12.56, -3.12, 3.12], ["W", -12.6, -6.28, 6.27], ["W", -9.41, -3.14, 3.13], ["W", -7.84, -1.56, 1.56], ["W", -7.87, -4.71, 4.7], ["W", -6.27, -3.14, 3.14], ["W", -4.71, -1.54, 1.56], ["W", -14.11, -1.57, 4.7]]}, "run_times": ["relaxations with the learned potential PET-MAD, and not DFT, 4 runs (200 atoms): 24 to 30 s each on 4 vCPUs (AMD EPYC, Intel Xeon).", "PBEsol relaxation, in VASP, 4 runs (200 atoms): 775 to 2,372 s each on 32 vCPUs (AMD EPYC, Intel Xeon).", "r²SCAN single point with optical matrix elements, in VASP, 6 runs (200 atoms): 2,029 to 4,705 s each on 32 vCPUs (AMD EPYC, Intel Xeon).", "PBEsol single point with optical matrix elements, in VASP, 6 runs (200 atoms): 1,462 to 3,030 s each on 32 vCPUs (AMD EPYC, Intel Xeon).", "LDA single point with optical matrix elements, in VASP, 6 runs (200 atoms): 1,051 to 2,653 s each on 32 vCPUs (AMD EPYC, Intel Xeon)."]}